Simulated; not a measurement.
{"formula": "TaFe6P4", "space_group": "P-6m2", "property": "orbital make-up of the electronic states", "method": {"name": "r²SCAN, with Löwdin's projections of the states", "program": "our DFT code", "known_error": "In our tests on 61 crystals, our DFT code and VASP agreed within 0.05 eV on a centre and 1 point on a share nine times in ten, but another choice of orbitals often changes a share by 10 to 60% of itself, and typically moves a centre by 0.1 eV, or by 0.3 for an early metal's d and 0.7 for a metal's p."}, "notes": ["Our DFT code projects the states on free atoms' orbitals, made orthogonal by Löwdin's method, and our own script averages over energy, so counts and shares are approximate.", "A shell's centre is the mean energy of the middle 80% of its filled states, over all its element's atoms, and its marks are the means around their 10% and 90% points. Its count includes its share of the bonds, so a formally empty shell has one too.", "Energies are from the Fermi level, and states are counted down to −12 eV, or −17 for Ta 5d and P 3p. A shell may have gaps between its marks, so its centre is a mean and needn't be a level. Weight in a distant band can pull a mark far out, and the centre too.", "Densities of states are of both spins, and are converged to about 5%, except beside narrow peaks and in dips. Those at the Fermi level are averaged over about 0.1 eV, so beside a steep edge they take in its tail.", "The rest of the states lies in shells that aren't named, such as most elements' outer s, or in no orbital, as between the atoms. Most metals' empty p shells aren't projected on, so their neighbours' counts and shares take in part of that weight.", "These states are calculated without spin–orbit coupling, which would split Ta 5d.", "The remaining notes are on the crystal's structure and ground state.", "r²SCAN puts the magnetic metals Cr, Fe and Co too low in energy beside many of their compounds, so one that has been made can seem unstable, most of all where that element is among its competing phases.", "r²SCAN can give a metal moments that are too large, or that the real one lacks, and can choose the wrong order."], "caution": "The crystal's structure or ground state is in some doubt; see the notes after the results.", "values": {"filled_shells": {"Ta 5d": {"electrons_per_atom": 4.1, "centre_eV": -3.57, "lower_mark_eV": -8.7, "upper_mark_eV": -0.8}, "Fe 3d": {"electrons_per_atom": 6.9, "centre_eV": -2.64, "lower_mark_eV": -5.4, "upper_mark_eV": -0.8}, "P 3p": {"electrons_per_atom": 3.7, "centre_eV": -5.74, "lower_mark_eV": -7.9, "upper_mark_eV": -2.7}}, "states_at_the_fermi_level_per_eV_per_atom": 0.54, "mean_states_per_eV_per_atom_in_ranges_from_the_fermi_level": {"−1.5 to 0 eV": 0.79, "−0.3 to 0 eV": 0.33, "0 to 0.3 eV": 0.6, "0 to 1.5 eV": 0.79}, "shares_at_the_fermi_level_percent": {"Fe 3d": 76, "Ta 5d": 10, "P 3p": 9, "the rest": 5}, "states_at_the_fermi_level_per_eV_per_atom_of_its_element": {"Ta 5d": 0.6, "Fe 3d": 0.75, "P 3p": 0.13}}, "structure": {"cell": {"a": 6.519, "c": 3.478}, "sites": [["Ta", "1a", 0, 0, 0], ["Fe", "3j", 0.5397, 0.4603, 0], ["Fe", "3k", 0.1994, 0.8006, 0.5], ["P", "1c", "1/3", "2/3", 0], ["P", "3k", 0.8189, 0.1811, 0.5]], "relaxed_in": "r²SCAN", "starting_structure": "a guess, made by putting other elements into another crystal's structure, and relaxing or resizing it with learned potentials"}, "ground_state": {"method": "r²SCAN", "program": "our DFT code", "energy_above_hull_meV_per_atom": 88, "magnetic_order": "antiferromagnetic"}, "notes_on_the_results": {"notes": ["Within 1.5 eV of the Fermi level the density of states, per eV and atom and averaged over about 0.1 eV, is highest (1.24) at −1.20 eV. Within 1.5 eV of the Fermi level it is lowest (0.25) at −0.25 eV.", "The remaining notes are on the crystal's structure and ground state.", "In its magnetic order, a distortion shifts atoms by up to 0.06 Å, which is averaged out in the structure that is given."]}, "run_times": {"this_property": ["Our DFT code, r²SCAN single point with density of states (22 atoms, 245 k-points, 1,440-point k-mesh for the density of states, spin-polarised): 1.9 min on 16 vCPUs (AMD EPYC)."]}}